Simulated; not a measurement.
{"formula": "Co2PdTe4", "space_group": "Fd-3m", "property": "relaxed structure and formation energy", "method": {"name": "r²SCAN", "program": "dft", "known_error": "On compounds other than oxides and halides in our tests, it missed measured formation enthalpies by 0.06 eV per atom and volumes by 1.6% on average. Its competing phases and elements may have used any of our builds. Put on one zero, their energies agreed within 0.13 meV per atom in nine of ten, but about one magnetic run in fifty ended in another state."}, "notes": ["A learned potential took the relaxation's first steps, and DFT finished it. No distortion of lower symmetry was looked for, except any that an order of spins or orbitals brings, so the crystal may be unstable against one.", "The values with spin–orbit coupling rest on a further run, with no atom moved. All the others leave it out.", "The hull is built from a list of measured and predicted phases of these elements, in the same method. Most of those were relaxed by a learned potential and then loosely by DFT, which in a few left the potential's cell as it was.", "In our tests the cohesive energies of 22 transition metals missed by 0.4 eV per atom on average, and a compound carries its elements' errors in proportion.", "The states at the Fermi level are averaged over about 0.1 eV.", "Our list of phases has no other structure of this formula, so none was compared."], "structure": {"origin_choice": 2, "cell": {"a": 10.772}, "sites": [["Co", "16c", 0, 0, 0], ["Pd", "8b", 0.375, 0.375, 0.375], ["Te", "32e", 0.236, 0.236, 0.236]], "relaxed_in": "r²SCAN", "before_relaxation": {"source": "a calculated one from the Alexandria database", "space_group": "Fd-3m", "origin_choice": 2, "cell": {"a": 10.82}, "sites": [["Co", "16c", 0, 0, 0], ["Pd", "8b", 0.375, 0.375, 0.375], ["Te", "32e", 0.2357, 0.2357, 0.2357]]}}, "values": {"formation_energy_eV_per_atom": -0.221, "energy_above_hull_meV_per_atom": 0, "cohesive_energy_eV_per_atom": 3.45, "band_gap_eV": 0.0, "states_at_fermi_level_per_eV_per_atom": 0.34, "unenhanced_sommerfeld_coefficient_mJ_per_K2_per_mol_of_atoms": 0.8, "density_g_per_cm3": 7.81, "volume_Å3_per_atom": 22.32, "magnetic_order": "none", "formation_energy_with_spin_orbit_eV_per_atom": -0.211, "band_gap_with_spin_orbit_eV": 0.0, "states_at_fermi_level_with_spin_orbit_per_eV_per_atom": 0.33, "dimensions_of_bonding": 3, "is_polar": false, "nearest_neighbours_Å": {"Co–Te": 2.55, "Pd–Te": 2.59}, "neighbours": {"Co": "6 Te at 2.55 Å [CoTe₆ octahedron, angles 83 to 97°]", "Pd": "4 Te at 2.59 Å [PdTe₄ tetrahedron]", "Te": "3 Co at 2.55 Å and 1 Pd at 2.59 Å"}, "shortest_distances_of_other_pairs_Å": {"Co–Co": 3.81}, "lowest_mixture_of_other_formulas": [{"formula": "CoPd2Te6", "space_group": "P-31m", "share_of_atoms": 0.643, "formation_energy_eV_per_atom": -0.283, "structure_is_by_analogy": true}, {"formula": "CoTe2", "space_group": "Pnnm", "share_of_atoms": 0.214, "formation_energy_eV_per_atom": -0.167, "structure_is_from": "the Materials Project"}, {"formula": "Co", "share_of_atoms": 0.143}], "energy_above_that_mixture_meV_per_atom": -3}, "notes_on_the_results": {"notes": ["Through its 6 Te, Co shares edges with 6 Co, and corners with 6 Pd. Through its 4 Te, Pd shares corners with 12 Co.", "The formation energy is relative to ferromagnetic fcc Co (lower in r²SCAN than its usual form), fcc Pd (ferromagnetic in r²SCAN, unlike the real metal; the moments lower that metal by about 10 meV per Pd atom) and trigonal Te.", "The relaxed crystal is itself among the listed phases, one from Alexandria.", "No lower state came from starting with parallel or opposed spins."]}, "run_times": {"relaxation_and_ground_state": ["The learned potential PET-OMat, first guess at the structure, which DFT may not use (14 atoms): 8 s on 4 vCPUs (Intel Xeon).", "r²SCAN single point, 12 runs: from 5 s (14 atoms, 5×5×5 k-mesh, light settings) to 2.7 min (28 atoms, 64 k-points, spin-polarised, light settings) on 4 vCPUs, summing to 9.0 min.", "r²SCAN relaxation (14 atoms, 5×5×5 k-mesh, 4 steps): 23 s on 4 vCPUs (Intel Xeon Platinum 8488C).", "r²SCAN single point, 2 runs (28 atoms, 108 k-points, spin-polarised, light settings): 52 s each on 16 vCPUs (AMD EPYC).", "r²SCAN single point (14 atoms, 6×6×6 k-mesh, light settings): 11 s on 4 vCPUs (AMD EPYC).", "r²SCAN single point with band energies (14 atoms, 5×5×5 k-mesh, bands at 47 k-points): 29 s on 4 vCPUs (Intel Xeon Platinum 8375C).", "r²SCAN single point with density of states (14 atoms, 4×4×4 k-mesh, 8×8×8 k-mesh for the density of states): 16 s on 4 vCPUs (Intel Xeon 6975P-C).", "r²SCAN+SOC single point with density of states (14 atoms, 4×4×4 k-mesh, 8×8×8 k-mesh for the density of states): 16 s on 16 vCPUs (AMD EPYC).", "Together these used 74 vCPU-minutes."]}}